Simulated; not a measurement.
{"material": "Ti₂Pd₃ on Ga₂AsSb(110)", "family": "metallic compounds on III–V and II–VI semiconductors", "design": {"semiconductor": "Ga2AsSb", "face": "(110)", "contact": "Ti2Pd3"}, "name": "Ti₂Pd₃ on Ga₂AsSb(110)", "semiconductor": "Ga2AsSb", "semiconductor_face": "(110)", "contact": "Ti2Pd3", "contact_structure": "relaxed from COD 1522188", "contact_space_group": "Cmcm", "spin": "none, so any magnetic order is left out", "terminating_element": null, "segregated_element": null, "method": "Periodic cells of alternating semiconductor and contact, each with two interfaces and its own orientation of the contact, which takes the strain. The learned potential PET-MAD chose each cell's endings and arrangement. Our DFT code then relaxed all but the semiconductor's middle in r²SCAN (PAW, 480 eV). A barrier joins r²SCAN's Fermi level to the bulk's HSE06 band edges through the electrostatic potential in that middle, with spin–orbit coupling in the valence edge. It and the interface energy are means of the cell's two interfaces. The interface energy is against the bulk semiconductor and the strained contact, whose strain energy is the learned potential's, at the chemical potentials given, which are in the middle of any range that is left free, and against the pure element for any added atoms. That with no reservoir has each cell at the potentials that favour it least, of those that the two crystals allow with the difference between the two mixed elements held as given. A relaxation has settled once its forces are under 0.12 eV/Å and the next step promises under 0.03 eV, or once they are under 0.35 eV/Å and two steps have gained under 0.03 eV.", "check_against_measurements": {"summary": "This method failed its comparison with measurements on such contacts. Against 47 published barriers of cleanly laid contacts on III–V crystals, nearly all pure metals and two on an antimony-covered face, it was 0.30 eV off (root mean square), and 0.19 eV too low on average. The difference between two contacts on one crystal was 0.22 eV off, which is worse than the 0.17 eV of predicting none, though the difference between two semiconductors under one metal did beat that. These compounds, the ordered alloys and interface energies are unchecked. So these values are this method's, and aren't known to be a real contact's.", "properties": {}}, "notes": ["arsenic's chemical potential is against its layers as r²SCAN relaxed them, which lie much further apart than in grey arsenic", "every interface is clean and at 0 K; the search lets the outer 3 to 4 Å of each crystal mix, which for a reactive metal can take up most or all of the contact, as that may be only 11 Å thick", "the search is short and can miss the lowest arrangement, and the barriers have no image lowering or band bending", "the k-mesh is shifted to leave out the zone's centre, so states at a band's very edge aren't sampled; a negative barrier means that the Fermi level lies in the band, and its size is rough", "VASP supplied the band edges' small steps from the k-mesh to the true extrema, and the spin–orbit shift", "the two mixed elements' chemical potentials differ as the energies of formation of GaAs and GaSb do, or as nearly as the contact allows", "Ga₂AsSb is an ordered crystal, which stands for the alloy with equal parts", "a parent compound's calculated gap is 0.2 to 0.4 eV too narrow, so this crystal's is probably narrower than the real alloy's"], "caution": "Some of these results are doubtful; see the notes after them.", "electron_barrier_eV": 0.11, "hole_barrier_eV": 0.3, "hse06_band_gap_eV": 0.41, "interface_energy_J_per_m2": 0.41, "interface_energy_with_no_reservoir_J_per_m2": 0.62, "values_are": "means over the cells", "cells_without_a_result": 0, "barrier_standard_error_eV": 0.1, "barrier_standard_error_is": "from the 0.14 eV by which such a contact's cells usually scatter", "chemical_potentials_against_the_elements_eV": {"Ga": -0.2, "As": -0.63, "Sb": -0.2, "Ti": -0.79, "Pd": -0.52}, "cells": [{"contact_face": "(111)", "contact_strains_percent": [6.7, -4.0], "area_angstrom2": 98.6, "formula": "As24Ga52Pd58Sb28Ti32", "electron_barrier_eV": 0.18, "hole_barrier_eV": 0.23, "interface_energy_J_per_m2": 0.28, "k_mesh": [4, 2, 1], "largest_force_eV_per_angstrom": 0.082, "relaxation_settled": true, "thickest_mixed_layer_angstrom": 1.5, "contact_atoms": 90, "contact_atoms_over_3.6_angstrom_from_the_semiconductors": 50, "structure_from_the_learned_potential": {"lattice_angstrom": [[4.176, 5.905, 0.0], [-12.527, 5.905, 0.0], [-6.207, 2.074, 40.833]], "species": ["Pd", "Pd", "Pd", "Pd", "Pd", "Pd", "Ti", "Ti", "Ti", "Ti", "Ti", "Ti", "Ti", "Ti", "Pd", "Pd", "Pd", "Pd", "Pd", "Pd", "Pd", "Pd", "Ga", "Ga", "Sb", "Ga", "Ga", "Sb", "Pd", "Sb", "Sb", "Pd", "As", "As", "As", "As", "Ga", "Ga", "Ga", "Ga", "Ga", "Ga", "Ga", "Ga", "Sb", "Sb", "Sb", "Sb", "As", "Ga", "As", "Ga", "As", "Ga", "As", "Ga", "Ga", "Sb", "Ga", "Sb", "Ga", "Sb", "Ga", "Sb", "As", "Ga", "As", "Ga", "As", "Ga", "As", "Ga", "Ga", "Sb", "Ga", "Sb", "Ga", "Sb", "Ga", "Sb", "As", "Ga", "As", "Ga", "As", "Ga", "As", "Ga", "Ga", "Sb", "Ga", "Sb", "Ga", "Sb", "Ga", "Sb", "As", "As", "As", "As", "Ga", "Ga", "Ga", "Ga", "Ga", "Ga", "Ga", "Ga", "Sb", "Sb", "Sb", "Sb", "Ga", "As", "As", "As", "As", "Ga", "Ga", "Ga", "Sb", "Ga", "Pd", "Ga", "Ga", "Sb", "Sb", "Sb", "Pd", "Ga", "Pd", "Pd", "Pd", "Pd", "Pd", "Pd", "Pd", "Pd", "Pd", "Pd", "Ti", "Ti", "Ti", "Ti", "Ti", "Ti", "Ti", "Ti", "Pd", "Pd", "Pd", "Pd", "Pd", "Pd", "Pd", "Pd", "Pd", "Pd", "Pd", "Pd", "Ti", "Ti", "Ti", "Ti", "Ti", "Ti", "Ti", "Ti", "Pd", "Pd", "Pd", "Pd", "Pd", "Pd", "Pd", "Pd", "Pd", "Pd", "Pd", "Pd", "Ti", "Ti", "Ti", "Ti", "Ti", "Ti", "Ti", "Ti", "Pd", "Pd", "Pd", "Pd", "Pd", "Pd"], "cartesian_positions_angstrom": [[-0.534, 2.435, -16.157], [-6.911, 5.382, -15.951], [-2.473, 6.285, -15.563], [-8.587, 9.262, -15.556], [-5.85, 7.854, -15.343], [0.572, 4.873, -15.399], [-7.808, 11.678, -15.054], [-1.671, 8.685, -14.909], [1.579, 7.261, -14.879], [-4.835, 10.236, -14.764], [-4.756, 5.674, -14.405], [1.731, 2.702, -14.528], [-1.548, 4.099, -14.266], [-7.869, 7.11, -14.016], [-3.843, 3.299, -13.363], [2.576, 5.109, -13.388], [-6.811, 4.704, -13.222], [-0.306, 1.693, -13.323], [-6.94, 9.531, -13.222], [-10.258, 6.299, -13.232], [-4.223, 8.241, -13.06], [-0.161, 6.399, -13.104], [-2.616, 6.268, -12.994], [0.5, 4.033, -12.466], [-9.541, 8.567, -11.977], [-4.792, 10.524, -11.849], [-8.01, 11.423, -11.766], [-1.745, 8.528, -11.807], [-4.47, 5.425, -11.677], [-2.361, 1.626, -11.694], [-6.314, 7.28, -11.636], [-1.715, 4.388, -11.536], [-0.035, 4.488, -9.488], [-8.434, 4.369, -9.386], [-8.248, 10.48, -9.376], [-4.154, 4.584, -9.319], [-10.384, 9.165, -9.443], [-6.314, 8.867, -9.376], [-2.146, 3.099, -9.273], [-2.046, 9.147, -9.202], [-0.006, 5.761, -7.336], [-8.409, 5.795, -7.318], [-8.284, 11.771, -7.277], [-4.173, 5.837, -7.243], [-10.409, 7.471, -7.395], [-2.074, 7.37, -7.304], [-6.301, 7.334, -7.28], [-2.088, 1.426, -7.293], [-8.351, 4.429, -5.22], [-6.264, 8.96, -5.22], [-4.176, 4.429, -5.22], [-6.264, 3.055, -5.22], [-8.351, 10.334, -5.22], [2.088, 3.055, -5.22], [0.0, 4.429, -5.22], [-2.088, 3.055, -5.22], [-8.351, 5.803, -3.132], [-6.264, 7.381, -3.132], [-4.176, 5.803, -3.132], [-2.088, 7.381, -3.132], [-8.351, 11.708, -3.132], [-10.439, 7.381, -3.132], [0.0, 5.803, -3.132], [-2.088, 1.476, -3.132], [-8.351, 4.429, -1.044], [-6.264, 8.96, -1.044], [-4.176, 4.429, -1.044], [-6.264, 3.055, -1.044], [-8.351, 10.334, -1.044], [2.088, 3.055, -1.044], [0.0, 4.429, -1.044], [-2.088, 3.055, -1.044], [-8.351, 5.803, 1.044], [-6.264, 7.381, 1.044], [-4.176, 5.803, 1.044], [-2.088, 7.381, 1.044], [-8.351, 11.708, 1.044], [-10.439, 7.381, 1.044], [0.0, 5.803, 1.044], [-2.088, 1.476, 1.044], [-8.351, 4.429, 3.132], [-6.264, 8.96, 3.132], [-4.176, 4.429, 3.132], [-6.264, 3.055, 3.132], [-8.351, 10.334, 3.132], [2.088, 3.055, 3.132], [0.0, 4.429, 3.132], [-2.088, 3.055, 3.132], [-8.351, 5.803, 5.22], [-6.264, 7.381, 5.22], [-4.176, 5.803, 5.22], [-2.088, 7.381, 5.22], [-8.351, 11.708, 5.22], [-10.439, 7.381, 5.22], [0.0, 5.803, 5.22], [-2.088, 1.476, 5.22], [-8.34, 10.302, 7.27], [-8.331, 4.42, 7.282], [-0.02, 4.435, 7.287], [-4.196, 4.424, 7.3], [-10.455, 8.978, 7.281], [-2.105, 3.061, 7.309], [-6.238, 8.94, 7.338], [-2.088, 8.915, 7.373], [-8.387, 11.696, 9.31], [-8.322, 5.875, 9.288], [-0.021, 5.799, 9.374], [-4.167, 5.778, 9.398], [-10.463, 7.357, 9.325], [-2.098, 1.446, 9.368], [-6.228, 7.426, 9.504], [-2.111, 7.366, 9.538], [-10.426, 9.046, 11.306], [-4.115, 4.204, 11.317], [-8.3, 4.572, 11.377], [-8.448, 10.518, 11.483], [-0.008, 4.412, 11.417], [-6.322, 9.243, 11.447], [-2.0, 2.877, 11.546], [-2.147, 8.931, 11.717], [-10.71, 7.403, 13.488], [-7.757, 5.538, 13.615], [-8.463, 11.577, 13.758], [-4.26, 4.548, 13.725], [-1.451, 1.836, 13.74], [-3.262, 7.143, 13.875], [-0.354, 5.604, 14.018], [-6.561, 8.594, 14.081], [-6.415, 3.572, 14.425], [-9.837, 9.713, 14.513], [-3.743, 2.216, 14.684], [-9.879, 5.091, 14.801], [-5.79, 6.162, 15.243], [0.326, 3.224, 15.415], [-8.617, 7.444, 15.365], [-2.412, 4.517, 15.509], [1.736, 5.767, 15.687], [-4.529, 8.595, 15.822], [-1.773, 7.204, 16.101], [-7.979, 10.104, 16.107], [-7.775, 5.086, 16.494], [-11.198, 6.689, 16.434], [-1.721, 2.192, 16.544], [-4.828, 3.726, 16.58], [-0.492, 5.068, 17.206], [-6.741, 7.968, 17.181], [-3.86, 6.41, 17.307], [-10.106, 9.371, 17.346], [-5.767, 10.41, 17.669], [0.397, 7.465, 17.772], [3.433, 6.006, 17.889], [-2.858, 8.961, 17.978], [-2.641, 3.998, 18.324], [-8.935, 6.973, 18.173], [0.1, 2.7, 18.407], [-6.202, 5.633, 18.592], [-1.855, 6.552, 19.013], [-8.029, 9.499, 18.914], [1.178, 5.113, 19.171], [-5.166, 8.09, 19.203], [-11.164, 6.13, 19.516], [-4.972, 3.165, 19.611], [-1.962, 1.639, 19.719], [-8.323, 4.611, 19.734], [-10.181, 8.875, 20.29], [-4.002, 5.934, 20.319], [-0.995, 4.424, 20.419], [-7.375, 7.383, 20.422], [3.405, 5.381, 20.819], [-2.966, 8.364, 20.891], [-6.377, 9.909, 21.067], [0.039, 6.944, 21.014], [0.209, 1.966, 21.343], [-6.111, 4.902, 21.508], [-9.651, 6.532, 21.789], [-3.316, 3.592, 21.728], [1.064, 4.525, 22.035], [-5.318, 7.502, 22.059], [-8.621, 8.997, 22.391], [-2.231, 6.034, 22.27], [-4.311, 9.988, 22.688], [2.1, 7.035, 22.701], [-7.584, 11.425, 22.932], [-1.219, 8.474, 22.847], [-7.444, 6.835, 23.414], [-1.141, 3.884, 23.424], [-10.81, 8.326, 23.535], [-4.385, 5.394, 23.48], [-6.396, 9.245, 24.016], [-0.032, 6.309, 23.922], [-3.434, 7.842, 24.081], [2.726, 4.888, 24.219], [-9.622, 5.803, 24.694], [-3.249, 2.847, 24.736]]}, "structure_relaxed_in_r2scan": {"lattice_angstrom": [[4.176, 5.905, 0.0], [-12.527, 5.905, 0.0], [-6.183, 2.075, 40.774]], "species": ["Pd", "Pd", "Pd", "Pd", "Pd", "Pd", "Ti", "Ti", "Ti", "Ti", "Ti", "Ti", "Ti", "Ti", "Pd", "Pd", "Pd", "Pd", "Pd", "Pd", "Pd", "Pd", "Ga", "Ga", "Sb", "Ga", "Ga", "Sb", "Pd", "Sb", "Sb", "Pd", "As", "As", "As", "As", "Ga", "Ga", "Ga", "Ga", "Ga", "Ga", "Ga", "Ga", "Sb", "Sb", "Sb", "Sb", "As", "Ga", "As", "Ga", "As", "Ga", "As", "Ga", "Ga", "Sb", "Ga", "Sb", "Ga", "Sb", "Ga", "Sb", "As", "Ga", "As", "Ga", "As", "Ga", "As", "Ga", "Ga", "Sb", "Ga", "Sb", "Ga", "Sb", "Ga", "Sb", "As", "Ga", "As", "Ga", "As", "Ga", "As", "Ga", "Ga", "Sb", "Ga", "Sb", "Ga", "Sb", "Ga", "Sb", "As", "As", "As", "As", "Ga", "Ga", "Ga", "Ga", "Ga", "Ga", "Ga", "Ga", "Sb", "Sb", "Sb", "Sb", "Ga", "As", "As", "As", "As", "Ga", "Ga", "Ga", "Sb", "Ga", "Pd", "Ga", "Ga", "Sb", "Sb", "Sb", "Pd", "Ga", "Pd", "Pd", "Pd", "Pd", "Pd", "Pd", "Pd", "Pd", "Pd", "Pd", "Ti", "Ti", "Ti", "Ti", "Ti", "Ti", "Ti", "Ti", "Pd", "Pd", "Pd", "Pd", "Pd", "Pd", "Pd", "Pd", "Pd", "Pd", "Pd", "Pd", "Ti", "Ti", "Ti", "Ti", "Ti", "Ti", "Ti", "Ti", "Pd", "Pd", "Pd", "Pd", "Pd", "Pd", "Pd", "Pd", "Pd", "Pd", "Pd", "Pd", "Ti", "Ti", "Ti", "Ti", "Ti", "Ti", "Ti", "Ti", "Pd", "Pd", "Pd", "Pd", "Pd", "Pd"], "cartesian_positions_angstrom": [[-0.575, 2.475, -16.125], [-6.927, 5.426, -15.978], [-2.461, 6.332, -15.483], [-8.652, 9.292, -15.544], [-5.866, 7.882, -15.349], [0.55, 4.909, -15.444], [-7.825, 11.713, -14.999], [-1.637, 8.722, -14.891], [1.576, 7.296, -14.869], [-4.823, 10.264, -14.75], [-4.748, 5.699, -14.406], [1.685, 2.727, -14.515], [-1.515, 4.096, -14.222], [-7.88, 7.114, -13.992], [-3.8, 3.357, -13.359], [2.53, 5.147, -13.46], [-6.793, 4.725, -13.247], [-0.319, 1.719, -13.26], [-6.89, 9.535, -13.258], [-10.254, 6.322, -13.191], [-4.211, 8.245, -13.118], [-0.2, 6.437, -13.169], [-2.641, 6.226, -12.915], [0.494, 4.101, -12.352], [-9.531, 8.612, -11.985], [-4.756, 10.561, -11.864], [-8.026, 11.42, -11.78], [-1.754, 8.526, -11.842], [-4.506, 5.394, -11.619], [-2.414, 1.585, -11.673], [-6.252, 7.33, -11.649], [-1.768, 4.334, -11.458], [-0.018, 4.427, -9.46], [-8.444, 4.361, -9.393], [-8.241, 10.492, -9.38], [-4.196, 4.554, -9.276], [-10.351, 9.142, -9.436], [-6.316, 8.853, -9.374], [-2.177, 3.09, -9.237], [-2.073, 9.098, -9.245], [-0.014, 5.758, -7.335], [-8.404, 5.779, -7.315], [-8.27, 11.767, -7.267], [-4.176, 5.831, -7.225], [-10.39, 7.461, -7.384], [-2.084, 7.36, -7.308], [-6.303, 7.329, -7.274], [-2.086, 1.407, -7.281], [-8.351, 4.429, -5.22], [-6.264, 8.96, -5.22], [-4.176, 4.429, -5.22], [-6.264, 3.055, -5.22], [-8.351, 10.334, -5.22], [2.088, 3.055, -5.22], [0.0, 4.429, -5.22], [-2.088, 3.055, -5.22], [-8.351, 5.803, -3.132], [-6.264, 7.381, -3.132], [-4.176, 5.803, -3.132], [-2.088, 7.381, -3.132], [-8.351, 11.708, -3.132], [-10.439, 7.381, -3.132], [0.0, 5.803, -3.132], [-2.088, 1.476, -3.132], [-8.351, 4.429, -1.044], [-6.264, 8.96, -1.044], [-4.176, 4.429, -1.044], [-6.264, 3.055, -1.044], [-8.351, 10.334, -1.044], [2.088, 3.055, -1.044], [0.0, 4.429, -1.044], [-2.088, 3.055, -1.044], [-8.351, 5.803, 1.044], [-6.264, 7.381, 1.044], [-4.176, 5.803, 1.044], [-2.088, 7.381, 1.044], [-8.351, 11.708, 1.044], [-10.439, 7.381, 1.044], [0.0, 5.803, 1.044], [-2.088, 1.476, 1.044], [-8.351, 4.429, 3.132], [-6.264, 8.96, 3.132], [-4.176, 4.429, 3.132], [-6.264, 3.055, 3.132], [-8.351, 10.334, 3.132], [2.088, 3.055, 3.132], [0.0, 4.429, 3.132], [-2.088, 3.055, 3.132], [-8.351, 5.803, 5.22], [-6.264, 7.381, 5.22], [-4.176, 5.803, 5.22], [-2.088, 7.381, 5.22], [-8.351, 11.708, 5.22], [-10.439, 7.381, 5.22], [0.0, 5.803, 5.22], [-2.088, 1.476, 5.22], [-8.339, 10.287, 7.255], [-8.323, 4.421, 7.286], [-0.018, 4.434, 7.283], [-4.2, 4.424, 7.299], [-10.458, 8.968, 7.286], [-2.108, 3.063, 7.312], [-6.233, 8.934, 7.348], [-2.09, 8.911, 7.375], [-8.382, 11.683, 9.274], [-8.303, 5.862, 9.3], [-0.001, 5.815, 9.35], [-4.176, 5.746, 9.402], [-10.457, 7.332, 9.318], [-2.075, 1.455, 9.37], [-6.212, 7.422, 9.519], [-2.119, 7.345, 9.525], [-10.42, 9.034, 11.279], [-4.111, 4.162, 11.32], [-8.298, 4.572, 11.417], [-8.444, 10.476, 11.418], [0.003, 4.406, 11.367], [-6.318, 9.205, 11.506], [-1.958, 2.833, 11.592], [-2.15, 8.914, 11.682], [-10.769, 7.42, 13.453], [-7.737, 5.547, 13.666], [-8.474, 11.521, 13.683], [-4.277, 4.553, 13.707], [-1.392, 1.876, 13.824], [-3.243, 7.104, 13.932], [-0.311, 5.574, 13.996], [-6.586, 8.52, 14.134], [-6.408, 3.556, 14.435], [-9.879, 9.718, 14.487], [-3.73, 2.213, 14.67], [-9.911, 5.071, 14.737], [-5.778, 6.104, 15.401], [0.318, 3.24, 15.432], [-8.726, 7.449, 15.375], [-2.428, 4.543, 15.492], [1.741, 5.788, 15.71], [-4.549, 8.599, 15.851], [-1.723, 7.219, 16.143], [-7.997, 10.118, 16.078], [-7.862, 5.083, 16.479], [-11.186, 6.684, 16.398], [-1.731, 2.208, 16.574], [-4.806, 3.733, 16.55], [-0.5, 5.079, 17.209], [-6.796, 7.981, 17.173], [-3.824, 6.442, 17.313], [-10.117, 9.4, 17.33], [-5.813, 10.422, 17.703], [0.414, 7.475, 17.847], [3.46, 6.035, 17.885], [-2.82, 8.993, 17.968], [-2.638, 4.005, 18.339], [-8.97, 6.967, 18.166], [0.099, 2.715, 18.411], [-6.194, 5.677, 18.46], [-1.864, 6.549, 19.04], [-8.087, 9.486, 18.929], [1.192, 5.124, 19.15], [-5.155, 8.115, 19.158], [-11.183, 6.129, 19.526], [-4.989, 3.16, 19.601], [-1.912, 1.64, 19.725], [-8.277, 4.615, 19.684], [-10.219, 8.9, 20.321], [-4.04, 5.98, 20.293], [-0.972, 4.441, 20.398], [-7.353, 7.4, 20.374], [3.39, 5.395, 20.845], [-2.969, 8.389, 20.895], [-6.331, 9.946, 21.011], [0.071, 6.978, 20.992], [0.234, 1.938, 21.432], [-6.073, 4.905, 21.473], [-9.64, 6.563, 21.747], [-3.337, 3.65, 21.621], [1.032, 4.527, 22.062], [-5.326, 7.513, 22.051], [-8.589, 9.009, 22.358], [-2.22, 6.052, 22.198], [-4.298, 10.0, 22.661], [2.064, 7.029, 22.702], [-7.545, 11.425, 22.897], [-1.183, 8.487, 22.815], [-7.465, 6.868, 23.406], [-1.189, 3.908, 23.417], [-10.765, 8.352, 23.526], [-4.386, 5.431, 23.422], [-6.378, 9.288, 23.995], [-0.06, 6.343, 23.929], [-3.384, 7.872, 24.048], [2.765, 4.916, 24.201], [-9.564, 5.827, 24.665], [-3.242, 2.866, 24.746]]}}, {"contact_face": "(001)", "contact_strains_percent": [2.8, -4.6], "area_angstrom2": 98.6, "formula": "As24Ga52Pd54Sb28Ti36", "electron_barrier_eV": 0.05, "hole_barrier_eV": 0.36, "interface_energy_J_per_m2": 0.53, "k_mesh": [4, 2, 1], "largest_force_eV_per_angstrom": 0.086, "relaxation_settled": true, "thickest_mixed_layer_angstrom": 0.1, "contact_atoms": 90, "contact_atoms_over_3.6_angstrom_from_the_semiconductors": 60, "structure_from_the_learned_potential": {"lattice_angstrom": [[4.176, 5.905, 0.0], [-12.527, 5.905, 0.0], [-3.041, 3.302, 41.197]], "species": ["Ti", "Ti", "Ti", "Ti", "Ti", "Ti", "Pd", "Pd", "Pd", "Pd", "Pd", "Pd", "Pd", "Pd", "Pd", "Pd", "Pd", "Pd", "Pd", "Ti", "Pd", "Ti", "Ti", "Pd", "Pd", "Ti", "Ti", "Ti", "Pd", "Pd", "Ga", "Sb", "Pd", "Ga", "Ga", "Ga", "Sb", "Sb", "Sb", "As", "As", "As", "As", "Ga", "Ga", "Ga", "Ga", "Ga", "Ga", "Ga", "Ga", "Sb", "Sb", "Sb", "Sb", "As", "Ga", "As", "Ga", "As", "Ga", "As", "Ga", "Ga", "Sb", "Ga", "Sb", "Ga", "Sb", "Ga", "Sb", "As", "Ga", "As", "Ga", "As", "Ga", "As", "Ga", "Ga", "Sb", "Ga", "Sb", "Ga", "Sb", "Ga", "Sb", "As", "Ga", "As", "Ga", "As", "Ga", "As", "Ga", "Ga", "Sb", "Ga", "Sb", "Ga", "Sb", "Ga", "Sb", "As", "As", "As", "As", "Ga", "Ga", "Ga", "Ga", "Ga", "Ga", "Ga", "Ga", "Sb", "Sb", "Sb", "Sb", "As", "As", "As", "Ga", "Ga", "As", "Ga", "Ga", "Sb", "Ga", "Sb", "Ga", "Ga", "Ga", "Sb", "Sb", "Pd", "Pd", "Ti", "Ti", "Ti", "Ti", "Ti", "Pd", "Ti", "Pd", "Pd", "Pd", "Pd", "Pd", "Pd", "Pd", "Pd", "Pd", "Pd", "Pd", "Pd", "Pd", "Ti", "Pd", "Ti", "Ti", "Ti", "Ti", "Ti", "Ti", "Ti", "Ti", "Ti", "Ti", "Ti", "Pd", "Pd", "Pd", "Pd", "Pd", "Pd", "Pd", "Pd", "Pd", "Ti", "Ti", "Ti", "Pd", "Pd", "Pd", "Ti", "Ti", "Ti", "Pd", "Pd", "Pd", "Pd", "Pd", "Pd"], "cartesian_positions_angstrom": [[-5.264, 9.662, -16.33], [0.331, 1.747, -16.258], [-2.482, 5.708, -16.228], [-7.693, 7.914, -16.254], [2.056, 5.968, -16.196], [-4.931, 3.957, -16.226], [-7.254, 5.242, -16.315], [-10.015, 9.224, -16.211], [-0.071, 4.408, -16.088], [-0.297, 7.194, -16.159], [-5.015, 6.753, -16.092], [-7.768, 10.701, -16.025], [-2.256, 2.819, -15.981], [-9.768, 6.441, -15.925], [-2.857, 8.383, -15.958], [-6.52, 8.801, -14.235], [-3.738, 4.821, -14.172], [-0.87, 0.914, -14.138], [-8.43, 4.371, -13.986], [-6.323, 5.87, -13.949], [1.377, 2.454, -13.917], [-9.032, 9.823, -13.835], [-0.983, 3.644, -13.791], [1.151, 5.181, -13.696], [-1.456, 6.295, -13.826], [0.558, 7.964, -13.787], [-10.78, 5.644, -13.722], [-3.963, 7.639, -13.712], [-5.918, 3.263, -13.438], [-8.574, 7.198, -13.311], [-4.896, 4.989, -11.818], [-6.232, 7.727, -11.808], [-2.426, 4.326, -11.729], [-7.977, 5.23, -11.722], [-8.342, 11.446, -11.633], [-0.102, 5.665, -11.577], [-2.019, 1.529, -11.594], [-10.55, 7.485, -11.536], [-2.334, 7.362, -11.464], [-8.359, 10.346, -9.386], [-4.242, 4.422, -9.408], [0.06, 4.508, -9.333], [-8.315, 4.425, -9.387], [-6.265, 9.005, -9.446], [-2.029, 3.143, -9.39], [-10.434, 8.998, -9.354], [-2.099, 8.896, -9.31], [-8.36, 11.706, -7.294], [-4.198, 5.805, -7.304], [-8.346, 5.821, -7.3], [0.038, 5.831, -7.255], [-6.264, 7.401, -7.361], [-2.071, 1.51, -7.332], [-10.447, 7.366, -7.313], [-2.088, 7.33, -7.255], [-8.351, 4.429, -5.22], [-6.264, 8.96, -5.22], [-4.176, 4.429, -5.22], [-6.264, 3.055, -5.22], [-8.351, 10.334, -5.22], [2.088, 3.055, -5.22], [0.0, 4.429, -5.22], [-2.088, 3.055, -5.22], [-8.351, 5.803, -3.132], [-6.264, 7.381, -3.132], [-4.176, 5.803, -3.132], [-2.088, 7.381, -3.132], [-8.351, 11.708, -3.132], [-10.439, 7.381, -3.132], [0.0, 5.803, -3.132], [-2.088, 1.476, -3.132], [-8.351, 4.429, -1.044], [-6.264, 8.96, -1.044], [-4.176, 4.429, -1.044], [-6.264, 3.055, -1.044], [-8.351, 10.334, -1.044], [2.088, 3.055, -1.044], [0.0, 4.429, -1.044], [-2.088, 3.055, -1.044], [-8.351, 5.803, 1.044], [-6.264, 7.381, 1.044], [-4.176, 5.803, 1.044], [-2.088, 7.381, 1.044], [-8.351, 11.708, 1.044], [-10.439, 7.381, 1.044], [0.0, 5.803, 1.044], [-2.088, 1.476, 1.044], [-8.351, 4.429, 3.132], [-6.264, 8.96, 3.132], [-4.176, 4.429, 3.132], [-6.264, 3.055, 3.132], [-8.351, 10.334, 3.132], [2.088, 3.055, 3.132], [0.0, 4.429, 3.132], [-2.088, 3.055, 3.132], [-8.351, 5.803, 5.22], [-6.264, 7.381, 5.22], [-4.176, 5.803, 5.22], [-2.088, 7.381, 5.22], [-8.351, 11.708, 5.22], [-10.439, 7.381, 5.22], [0.0, 5.803, 5.22], [-2.088, 1.476, 5.22], [-4.186, 4.395, 7.275], [0.004, 4.398, 7.283], [-8.362, 4.436, 7.3], [-8.34, 10.344, 7.316], [-6.264, 8.967, 7.295], [-2.107, 8.954, 7.297], [-2.09, 3.038, 7.311], [-10.423, 8.937, 7.364], [-4.204, 5.748, 9.34], [-0.012, 5.777, 9.332], [-8.369, 5.841, 9.354], [-8.31, 11.753, 9.377], [-2.12, 7.317, 9.345], [-6.256, 7.364, 9.364], [-2.098, 1.44, 9.399], [-10.42, 7.446, 9.569], [-8.347, 4.424, 11.389], [-0.02, 4.417, 11.397], [-4.227, 4.371, 11.41], [-2.117, 8.922, 11.392], [-6.255, 8.994, 11.399], [-8.312, 10.378, 11.44], [-2.109, 3.057, 11.456], [-10.423, 9.036, 11.758], [-2.184, 7.34, 13.53], [-0.04, 5.596, 13.555], [-6.318, 7.437, 13.538], [-8.405, 5.538, 13.587], [-4.354, 5.534, 13.606], [-8.042, 11.49, 13.635], [-1.979, 1.551, 13.674], [-10.408, 8.707, 14.482], [-10.295, 5.957, 15.258], [-0.262, 3.958, 15.525], [-5.31, 3.601, 15.71], [-8.111, 7.421, 15.689], [-2.747, 5.286, 15.747], [-5.656, 9.244, 15.737], [1.747, 5.588, 15.75], [-0.639, 6.814, 15.792], [-0.056, 1.362, 15.769], [-3.294, 7.983, 15.844], [-7.704, 4.786, 15.852], [-8.36, 10.189, 15.858], [-2.691, 2.628, 16.053], [-5.497, 6.389, 16.072], [-4.147, 4.557, 17.903], [-9.223, 6.837, 17.9], [-7.034, 8.482, 17.885], [0.586, 5.0, 17.996], [0.822, 2.211, 17.987], [-2.187, 8.95, 18.108], [-1.984, 6.157, 18.105], [2.742, 6.623, 18.018], [-7.146, 11.23, 17.991], [-4.802, 9.98, 18.144], [-1.497, 3.461, 18.129], [-9.546, 9.524, 18.062], [-4.328, 7.326, 18.18], [0.218, 7.65, 18.169], [-6.745, 5.613, 18.188], [-5.136, 3.391, 20.437], [-7.955, 7.303, 20.353], [1.828, 5.352, 20.351], [-2.745, 5.045, 20.429], [-5.565, 8.961, 20.436], [0.048, 1.101, 20.326], [-5.253, 6.072, 20.424], [-8.049, 10.006, 20.312], [-2.46, 2.172, 20.399], [-3.063, 7.676, 20.437], [-10.051, 5.693, 20.339], [-0.263, 3.751, 20.391], [-7.503, 4.547, 20.442], [-10.264, 8.473, 20.334], [-0.514, 6.522, 20.415], [-6.726, 5.657, 22.707], [-9.498, 9.586, 22.622], [0.261, 7.637, 22.692], [-4.23, 4.631, 22.75], [-7.023, 8.537, 22.71], [2.737, 6.571, 22.67], [-4.336, 7.319, 22.748], [-7.114, 11.24, 22.69], [-1.528, 3.38, 22.737], [-1.988, 6.162, 22.695], [-4.793, 10.083, 22.719], [0.787, 2.202, 22.602], [-2.242, 8.936, 22.739], [-9.212, 6.929, 22.692], [0.536, 4.981, 22.723]]}, "structure_relaxed_in_r2scan": {"lattice_angstrom": [[4.176, 5.905, 0.0], [-12.527, 5.905, 0.0], [-3.059, 3.321, 41.178]], "species": ["Ti", "Ti", "Ti", "Ti", "Ti", "Ti", "Pd", "Pd", "Pd", "Pd", "Pd", "Pd", "Pd", "Pd", "Pd", "Pd", "Pd", "Pd", "Pd", "Ti", "Pd", "Ti", "Ti", "Pd", "Pd", "Ti", "Ti", "Ti", "Pd", "Pd", "Ga", "Sb", "Pd", "Ga", "Ga", "Ga", "Sb", "Sb", "Sb", "As", "As", "As", "As", "Ga", "Ga", "Ga", "Ga", "Ga", "Ga", "Ga", "Ga", "Sb", "Sb", "Sb", "Sb", "As", "Ga", "As", "Ga", "As", "Ga", "As", "Ga", "Ga", "Sb", "Ga", "Sb", "Ga", "Sb", "Ga", "Sb", "As", "Ga", "As", "Ga", "As", "Ga", "As", "Ga", "Ga", "Sb", "Ga", "Sb", "Ga", "Sb", "Ga", "Sb", "As", "Ga", "As", "Ga", "As", "Ga", "As", "Ga", "Ga", "Sb", "Ga", "Sb", "Ga", "Sb", "Ga", "Sb", "As", "As", "As", "As", "Ga", "Ga", "Ga", "Ga", "Ga", "Ga", "Ga", "Ga", "Sb", "Sb", "Sb", "Sb", "As", "As", "As", "Ga", "Ga", "As", "Ga", "Ga", "Sb", "Ga", "Sb", "Ga", "Ga", "Ga", "Sb", "Sb", "Pd", "Pd", "Ti", "Ti", "Ti", "Ti", "Ti", "Pd", "Ti", "Pd", "Pd", "Pd", "Pd", "Pd", "Pd", "Pd", "Pd", "Pd", "Pd", "Pd", "Pd", "Pd", "Ti", "Pd", "Ti", "Ti", "Ti", "Ti", "Ti", "Ti", "Ti", "Ti", "Ti", "Ti", "Ti", "Pd", "Pd", "Pd", "Pd", "Pd", "Pd", "Pd", "Pd", "Pd", "Ti", "Ti", "Ti", "Pd", "Pd", "Pd", "Ti", "Ti", "Ti", "Pd", "Pd", "Pd", "Pd", "Pd", "Pd"], "cartesian_positions_angstrom": [[-5.264, 9.637, -16.303], [0.333, 1.741, -16.23], [-2.478, 5.705, -16.215], [-7.704, 7.904, -16.227], [2.05, 5.983, -16.161], [-4.949, 3.95, -16.209], [-7.263, 5.238, -16.276], [-10.02, 9.23, -16.196], [-0.076, 4.382, -16.108], [-0.301, 7.208, -16.152], [-5.013, 6.723, -16.099], [-7.748, 10.662, -16.062], [-2.275, 2.824, -15.985], [-9.78, 6.411, -15.964], [-2.865, 8.354, -15.968], [-6.565, 8.849, -14.206], [-3.77, 4.83, -14.174], [-0.906, 0.941, -14.097], [-8.445, 4.336, -13.943], [-6.329, 5.845, -13.945], [1.373, 2.457, -13.902], [-9.058, 9.849, -13.82], [-0.983, 3.639, -13.798], [1.136, 5.165, -13.752], [-1.464, 6.288, -13.84], [0.563, 7.962, -13.76], [-10.806, 5.63, -13.76], [-3.966, 7.601, -13.707], [-5.922, 3.236, -13.446], [-8.575, 7.181, -13.345], [-4.901, 4.931, -11.807], [-6.189, 7.73, -11.828], [-2.408, 4.32, -11.773], [-7.946, 5.27, -11.701], [-8.354, 11.464, -11.647], [-0.083, 5.636, -11.589], [-2.033, 1.551, -11.546], [-10.526, 7.467, -11.529], [-2.333, 7.328, -11.464], [-8.359, 10.36, -9.388], [-4.264, 4.413, -9.382], [0.091, 4.521, -9.321], [-8.324, 4.426, -9.391], [-6.273, 9.013, -9.448], [-2.03, 3.209, -9.402], [-10.423, 8.991, -9.353], [-2.108, 8.879, -9.317], [-8.359, 11.709, -7.298], [-4.207, 5.805, -7.299], [-8.342, 5.812, -7.303], [0.058, 5.84, -7.25], [-6.266, 7.407, -7.357], [-2.06, 1.539, -7.349], [-10.436, 7.368, -7.308], [-2.086, 7.323, -7.254], [-8.351, 4.429, -5.22], [-6.264, 8.96, -5.22], [-4.176, 4.429, -5.22], [-6.264, 3.055, -5.22], [-8.351, 10.334, -5.22], [2.088, 3.055, -5.22], [0.0, 4.429, -5.22], [-2.088, 3.055, -5.22], [-8.351, 5.803, -3.132], [-6.264, 7.381, -3.132], [-4.176, 5.803, -3.132], [-2.088, 7.381, -3.132], [-8.351, 11.708, -3.132], [-10.439, 7.381, -3.132], [0.0, 5.803, -3.132], [-2.088, 1.476, -3.132], [-8.351, 4.429, -1.044], [-6.264, 8.96, -1.044], [-4.176, 4.429, -1.044], [-6.264, 3.055, -1.044], [-8.351, 10.334, -1.044], [2.088, 3.055, -1.044], [0.0, 4.429, -1.044], [-2.088, 3.055, -1.044], [-8.351, 5.803, 1.044], [-6.264, 7.381, 1.044], [-4.176, 5.803, 1.044], [-2.088, 7.381, 1.044], [-8.351, 11.708, 1.044], [-10.439, 7.381, 1.044], [0.0, 5.803, 1.044], [-2.088, 1.476, 1.044], [-8.351, 4.429, 3.132], [-6.264, 8.96, 3.132], [-4.176, 4.429, 3.132], [-6.264, 3.055, 3.132], [-8.351, 10.334, 3.132], [2.088, 3.055, 3.132], [0.0, 4.429, 3.132], [-2.088, 3.055, 3.132], [-8.351, 5.803, 5.22], [-6.264, 7.381, 5.22], [-4.176, 5.803, 5.22], [-2.088, 7.381, 5.22], [-8.351, 11.708, 5.22], [-10.439, 7.381, 5.22], [0.0, 5.803, 5.22], [-2.088, 1.476, 5.22], [-4.182, 4.402, 7.266], [0.011, 4.406, 7.283], [-8.36, 4.443, 7.292], [-8.337, 10.354, 7.315], [-6.264, 8.969, 7.298], [-2.108, 8.957, 7.302], [-2.088, 3.043, 7.314], [-10.42, 8.938, 7.377], [-4.191, 5.758, 9.332], [0.003, 5.79, 9.335], [-8.36, 5.846, 9.347], [-8.303, 11.766, 9.375], [-2.103, 7.333, 9.354], [-6.245, 7.377, 9.368], [-2.087, 1.462, 9.404], [-10.411, 7.457, 9.582], [-8.327, 4.433, 11.379], [-0.01, 4.439, 11.404], [-4.216, 4.39, 11.399], [-2.104, 8.93, 11.408], [-6.247, 9.018, 11.4], [-8.31, 10.389, 11.435], [-2.096, 3.076, 11.465], [-10.413, 9.036, 11.784], [-2.174, 7.343, 13.543], [0.033, 5.617, 13.574], [-6.32, 7.455, 13.518], [-8.392, 5.579, 13.562], [-4.366, 5.525, 13.611], [-8.025, 11.471, 13.646], [-1.872, 1.598, 13.694], [-10.381, 8.715, 14.49], [-10.27, 5.927, 15.259], [-0.273, 3.9, 15.505], [-5.31, 3.578, 15.701], [-8.078, 7.404, 15.718], [-2.74, 5.233, 15.721], [-5.645, 9.201, 15.752], [1.779, 5.595, 15.76], [-0.629, 6.782, 15.789], [-0.022, 1.305, 15.806], [-3.294, 7.954, 15.877], [-7.706, 4.76, 15.814], [-8.329, 10.139, 15.853], [-2.702, 2.613, 16.036], [-5.492, 6.333, 16.038], [-4.161, 4.554, 17.908], [-9.238, 6.849, 17.896], [-7.077, 8.516, 17.917], [0.601, 4.971, 17.978], [0.811, 2.19, 18.02], [-2.196, 8.943, 18.117], [-1.986, 6.115, 18.084], [2.691, 6.656, 18.042], [-7.145, 11.213, 18.011], [-4.808, 9.974, 18.116], [-1.503, 3.446, 18.107], [-9.562, 9.516, 18.069], [-4.332, 7.296, 18.157], [0.196, 7.634, 18.144], [-6.754, 5.599, 18.152], [-5.18, 3.42, 20.427], [-7.992, 7.327, 20.336], [1.791, 5.38, 20.346], [-2.776, 5.089, 20.407], [-5.582, 9.019, 20.404], [0.015, 1.145, 20.322], [-5.29, 6.104, 20.437], [-8.071, 10.026, 20.326], [-2.494, 2.204, 20.413], [-3.11, 7.701, 20.429], [-10.087, 5.724, 20.337], [-0.314, 3.786, 20.381], [-7.527, 4.591, 20.428], [-10.288, 8.51, 20.353], [-0.546, 6.569, 20.397], [-6.742, 5.617, 22.714], [-9.512, 9.552, 22.632], [0.246, 7.6, 22.697], [-4.238, 4.628, 22.728], [-7.029, 8.522, 22.671], [2.732, 6.557, 22.642], [-4.32, 7.304, 22.732], [-7.099, 11.221, 22.694], [-1.512, 3.361, 22.723], [-1.991, 6.123, 22.685], [-4.795, 10.049, 22.707], [0.78, 2.174, 22.614], [-2.22, 8.915, 22.729], [-9.2, 6.906, 22.69], [0.551, 4.972, 22.713]]}}], "notes_on_the_results": {"notes": ["at electron barriers under 0.19 eV the Fermi level is inside r²SCAN's own conduction band, whose electrons may hold the barrier up", "the search could add or remove atoms at the chemical potentials given, as if from a reservoir, and the interface energy includes what that gained; had the two crystals been their only source, with pure elements left over or the alloy's proportions shifted, the same cells would give 0.62 J/m², or less if those elements reacted in turn"]}, "run_times": ["structure search with the learned potential PET-MAD, 2 runs (194 atoms): 547 to 1,371 s each on 16 vCPUs (AMD EPYC, Intel Xeon).", "r²SCAN relaxation in our DFT code, 2 runs (194 atoms): 155 to 205 s each on 60 vCPUs (AMD EPYC).", "r²SCAN single point in our DFT code (194 atoms): 1,282 s on 60 vCPUs (Intel Xeon).", "r²SCAN single point in our DFT code (194 atoms): 145 s on 60 vCPUs (AMD EPYC)."]}